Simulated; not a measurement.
{"film": "amorphous In–Ga–Zn oxide (In:Ga:Zn = 1:2:1)", "defect": "one N in place of an O", "series": "N atoms in place of O in amorphous In–Ga–Zn oxide (In:Ga:Zn = 1:2:1), from site to site", "method": "Plane-wave PAW DFT in our DFT code, at the one k-point (¼, ¼, ¼) and at the film's own fixed lattice. r²SCAN found the structures, with the middle of a smooth cutoff at 330 eV in the searches and then at 540 eV. HSE06, DD-PBE0 and HISS are single points at those structures, at 510 eV. DD-PBE0 has 1/ε∞ = 0.287 of exact exchange, by the film's calculated ε∞, and HISS is a double range-separated hybrid. An even number of electrons was relaxed without spin, and then tested for a lower magnetic state in r²SCAN, but not in the hybrids. \"HSE06, relaxed\" is no single point, but has each structure converged again in HSE06. At each charge DFT relaxed starting structures about the site. Where a first round of those gave a form of the wanted sort, with an even number of electrons, a learned potential proposed more. The lowest form of that sort was taken, which needn't be the lowest in the cell. Where hops were searched, it then settled, step by step, into any lower minimum that it reaches with its charge kept, either over less than 0.2 eV or, if that minimum is no hop away, by a way no higher than its lowest hop. The film wasn't annealed about it. At −1 it's the ion N³⁻ at the chosen O's site, or within 2.5 Å of it. At 0 that N has one hole, and at +1 it's bonded to a neighbouring O, wherever the two then lie. A lone N with two holes, or one that is bonded to several O, wasn't searched. A single hole counts as trapped if two atoms have at least 0.45 of its spin in r²SCAN, by Hirshfeld's moments. r²SCAN tends to spread a hole, and to distort the film too little about it. It may find none where a hybrid would, and the hybrids' single points may bind one too weakly. That, or a missed form, would make the correlation energy U too low. A formation energy has the Fermi level at the same method's conduction edge, counts N from ½N₂ and O from ½O₂ at rest, and has Kumagai and Oba's correction for a charge's images. A level (q/q′) is the Fermi level at which those charges' lowest forms tie. Unless they say otherwise, levels are counted from the same method's conduction edge in the perfect cell, with its atoms at rest, so a positive one is in the band. The valence edge is that cell's highest filled level, and a level under it means that the holes would rather be in the band. Two charges' forms may lie at different places, and what is calculated from both then includes the energy of that move. The edges are from a 2×2×2 mesh through Γ. Electrons that spread over more than a quarter of the atoms are the band's, and give no value. Atoms' charges and spins, lengths and harmonic wavenumbers are r²SCAN's, the last with all but the defect's own atoms held. A free energy adds the ideal gases, those atoms' modes and an O₂'s spin states, less the chosen O's three modes for each O of the film that those atoms include or replace, and no other change in the film's vibrations or edges. To see whether the glass itself had relaxed, each of r²SCAN's forms was undone and relaxed, which can miss a gain. A form one hop away wasn't, and may include one. It's the end of a hop that was recorded, and others may end lower. In, Ga and Zn count as bonded to O, F or N within 2.65, 2.35 and 2.5 Å, and to Cl within 0.35 more. Two anions are bonded within 2.1 Å, or 2.3 with Cl. A metal's count of O leaves out an added O₂. Its bond to O is broken or made if it passes that length by 0.15 Å on both sides. Coordinates are in Å from the middle of the defect's anions, or from the O that has most of a lone hole, as are a form's distances to the chosen site and to other forms. The film's change leaves out any atom that is added or taken out, with its bonds.", "film's_making": "The film is modelled by 8 cubic, periodic and stoichiometric cells of 171 atoms, with no surface and no hydrogen of their own. A learned potential cooled each from a melt, at 10 K/ps from 1,900 to 700 K, at no pressure. r²SCAN relaxed the cells to zero pressure, though a cube keeps a shear stress of about 1 GPa, and aged them: it put a vacancy (neutral, and +2) or a proton at each O, or a hydride beside each metal atom, relaxed, undid that and relaxed again, and kept any form that was over 0.04 eV lower with no O–O or metal–metal bond. A wider search can still find lower ones. A sputtered or ALD film isn't made so, and its structure may differ.", "known_errors": "At 30 sites of ten such defects in three compositions, r²SCAN's search was repeated with up to twice the starts and other random shakes. Of their 55 forms, 51 kept their energy within 0.05 eV. The other four differed by 0.3 to 0.5 eV (20 to 35% of r²SCAN's mean gap), two each way, so a search can miss a lower form. In cells four times as large, relaxed again in r²SCAN at the lower cutoff and with no new search, 55 formation energies moved by 0.13 eV, and 39 levels by 0.12 (root mean squares; both about 9% of that gap). Those of charged added O, of two holes and of two trapped electrons moved by up to 0.5. At the same structures, 16 r²SCAN levels differed in VASP by 0.04 eV, and 47 formation energies by 0.08 (root mean squares; 3 and 6% of that gap). From each method's conduction edge, 27 two-electron levels of added O, and of N, F or Cl in an O's place, lay on average 0.60 eV higher in r²SCAN than in the RPA with G₀W₀'s edge, and 0.42 higher in HSE06 (20 and 14% of G₀W₀'s gap). DD-PBE0's and HISS's differed from the RPA's by 2 and 4% of it (root mean squares).", "lab_check": "No energy or level of this defect in an amorphous film was compared with a measurement, so those and their trends with composition are unchecked. In crystals, the enthalpies of making Zn₃N₂, GaN and InN from their metals' oxides and N₂, with O₂ given off, were compared with measured ones, at 298 K and with r²SCAN's harmonic modes. HSE06's were 8% too low (0.39 eV for each N; a root mean square), which misses our bar of 0.2 eV, DD-PBE0's 8%, r²SCAN's 6% and HISS's 3%. HSE06's changes between metals were off by 22% of the measured changes, within our bar of 50%. In crystalline ZnO, the (0/−1) level's depth under the conduction edge was compared with a measured optical threshold. HSE06's was 45% too shallow (0.95 eV), which misses our bar of 0.3 eV, r²SCAN's 72%, DD-PBE0's 30% and HISS's 27%, though a threshold can overstate a level's depth. There HSE06 puts most of the neutral form's hole on N, as is observed. The level's change between oxides is unchecked. HSE06's gap of amorphous InGaZnO₄ is 21% under measured ones, and DD-PBE0's and HISS's are 8 to 9% over.", "cell": {"atoms": "In18 Ga36 Zn18 O99", "side_Å": 13.03, "film's_density_g/cm³": 5.66}, "site": "cell 5, site 157 (In2GaZn), an O that was chosen at random, apart from its cell's others", "that_O_in_the_perfect_film": {"its_metals_(and_how_many_O_each_has)": "Zn at 1.99 Å (4 O), In at 2.16 Å (6 O), Ga at 2.18 Å (5 O), In at 2.23 Å (6 O)", "Bader_charge_e": -1.33, "electron's_potential_energy_over_the_mean_at_O_eV": 0.48, "atoms_within_3.5_Å_of_it_xyz": "O 0.00 0.00 0.00; Zn -1.26 1.50 0.37; In 0.64 -2.03 -0.40; Ga -0.25 0.42 -2.12; In 1.09 0.16 1.94; O -1.62 1.59 -1.51; O 1.41 1.30 -2.03; O 0.06 -1.44 -2.48; O 1.27 -1.96 1.74; O -2.69 0.69 1.39; O 2.81 0.93 1.04; O 2.69 -1.55 -0.67; In 3.10 0.46 -0.94; O -1.29 -2.95 -0.69; O -0.39 -0.49 3.40; O 0.74 2.14 2.66"}, "cell's_gap_eV": {"r²SCAN": 1.58, "HSE06": 2.73, "DD-PBE0": 3.8, "HISS": 3.62, "HSE06, relaxed": 2.77}, "calculated_static_permittivity_in_the_correction": 12.2, "charges": [{"charge": "+1", "starting_structures": "33, of which 2 shared their charge with a band, or had no bond to hold it", "it_is": "N bonded to an O", "bonds": ["O–N at 1.582 Å"], "its_anions": [{"atom": "O", "its_metals_(and_how_many_O_each_has)": "Ga at 1.94 Å (4 O), In at 2.22 Å (5 O)", "Bader_charge_e": -0.92}, {"atom": "N", "its_metals_(and_how_many_O_each_has)": "Zn at 2.03 Å (3 O), Ga at 2.10 Å (4 O), In at 2.28 Å (5 O), In at 2.32 Å (5 O)", "Bader_charge_e": -0.96}], "from_the_chosen_site_Å": 1.16, "film's_change": {"furthest_move": "O by 0.92 Å", "move_over_0.5_Å": "1 O", "bonds_broken": "1 Ga–O", "bonds_made": "1 Ga–O"}, "atoms_within_3.5_Å_xyz": "O 0.47 0.37 -0.52; N -0.47 -0.37 0.52; Ga -1.14 -0.17 -1.46; Zn -1.90 0.99 1.02; In 2.56 -0.27 -0.14; In -0.02 -2.59 0.20; In 0.45 -0.43 2.65; O -2.42 1.07 -0.88; O -0.79 -1.95 -1.94; O 2.29 0.18 1.85; O 2.05 -2.26 0.00; O -0.95 0.60 -3.17", "its_own_atoms'_wavenumbers_cm⁻¹": [705, 547, 466, 435, 279, 242], "formation_energy_eV": {"r²SCAN": 6.32, "HSE06": 6.57, "DD-PBE0": 7.11, "HISS": 7.4, "HSE06, relaxed": 6.59}, "of_which_the_images'_correction_in_r²SCAN_eV": 0.14, "to_add_for_a_free_energy_eV": {"against": "1 bar of N₂ and 0.2 bar of O₂"}}, {"charge": "0", "starting_structures": "7, of which 1 shared their charge with a band, or had no bond to hold it", "its_anions": [{"atom": "N", "its_metals_(and_how_many_O_each_has)": "Zn at 2.00 Å (3 O), Ga at 2.13 Å (4 O), In at 2.22 Å (5 O), In at 2.27 Å (5 O)", "Bader_charge_e": -1.19, "spin": 0.79}], "atoms_with_at_least_0.1_of_the_hole's_spin": [{"atom": "N", "its_metals_(and_how_many_O_each_has)": "Zn at 2.00 Å (3 O), Ga at 2.13 Å (4 O), In at 2.22 Å (5 O), In at 2.27 Å (5 O)", "Bader_charge_e": -1.19, "spin": 0.79, "is_the_defect's_own_atom": true}], "from_the_chosen_site_Å": 0.04, "film's_change": {"furthest_move": "In by 0.58 Å", "move_over_0.5_Å": "1 In", "bonds_broken": "1 In–O", "bonds_made": "1 In–O"}, "atoms_within_3.5_Å_xyz": "N 0.00 0.00 0.00; Zn -1.22 1.54 0.35; Ga -0.28 0.37 -2.08; In 0.68 -2.07 -0.42; In 1.14 0.14 1.96; O 1.40 1.24 -1.98; O -1.68 1.56 -1.53; O 0.00 -1.46 -2.56; O 1.34 -2.00 1.75; O -2.64 0.69 1.36; O 2.83 0.91 1.01; O 2.73 -1.60 -0.66; O -1.29 -2.94 -0.64; In 3.16 0.41 -0.96; O 0.77 2.13 2.65", "formation_energy_eV": {"r²SCAN": 4.46, "HSE06": 4.53, "DD-PBE0": 4.54, "HISS": 4.65, "HSE06, relaxed": 4.53}}, {"charge": "−1", "starting_structures": "25", "it_is": "a nitride ion", "its_anions": [{"atom": "N", "its_metals_(and_how_many_O_each_has)": "Ga at 1.96 Å (4 O), Zn at 1.97 Å (3 O), In at 2.13 Å (5 O), In at 2.16 Å (5 O)", "Bader_charge_e": -1.63}], "from_the_chosen_site_Å": 0.02, "film's_change": {"furthest_move": "Ga by 0.66 Å", "move_over_0.5_Å": "1 Ga and 1 In", "bonds_broken": "1 In–O and 1 Ga–O", "bonds_made": "1 In–O and 1 Ga–O"}, "atoms_within_3.5_Å_xyz": "N 0.00 0.00 0.00; Ga -0.19 0.38 -1.91; Zn -1.26 1.47 0.36; In 0.60 -2.01 -0.33; In 1.08 0.21 1.86; O -1.62 1.62 -1.55; O 1.48 1.24 -2.18; O 0.03 -1.44 -2.54; O 1.35 -1.95 1.81; O -2.74 0.78 1.42; O 2.69 -1.58 -0.65; O 2.88 0.94 1.05; In 3.07 0.45 -0.94; O -1.35 -2.96 -0.67; O -0.38 -0.44 3.42", "its_own_atoms'_wavenumbers_cm⁻¹": [655, 605, 322], "highest_filled_Kohn–Sham_level,_where_it's_over_the_valence_edge_and_lies_at_the_defect,_from_the_conduction_edge_eV": {"r²SCAN": -0.49, "HSE06": -1.4, "DD-PBE0": -2.42, "HISS": -2.19, "HSE06, relaxed": -1.48}, "formation_energy_eV": {"r²SCAN": 4.19, "HSE06": 3.93, "DD-PBE0": 3.52, "HISS": 3.78, "HSE06, relaxed": 3.9}, "of_which_the_images'_correction_in_r²SCAN_eV": 0.13, "to_add_for_a_free_energy_eV": {"against": "1 bar of N₂ and 0.2 bar of O₂", "100 °C": -0.04}}], "between_the_charges'_forms_in_r²SCAN_Å": {"+1 and 0": 1.2, "+1 and −1": 1.2, "0 and −1": 0.1}, "levels_from_the_conduction_edge_eV": {"(+1/−1)": {"r²SCAN": -1.06, "HSE06": -1.32, "DD-PBE0": -1.79, "HISS": -1.81, "HSE06, relaxed": -1.35}, "(+1/0)": {"r²SCAN": -1.86, "HSE06": -2.04, "DD-PBE0": -2.57, "HISS": -2.75, "HSE06, relaxed": -2.06}, "(0/−1)": {"r²SCAN": -0.26, "HSE06": -0.6, "DD-PBE0": -1.02, "HISS": -0.87, "HSE06, relaxed": -0.63}}, "those_levels_over_the_valence_edge_eV": {"(+1/−1)": {"r²SCAN": 0.51, "HSE06": 1.42, "DD-PBE0": 2.01, "HISS": 1.81, "HSE06, relaxed": 1.42}, "(+1/0)": {"r²SCAN": -0.29, "HSE06": 0.7, "DD-PBE0": 1.23, "HISS": 0.87, "HSE06, relaxed": 0.71}, "(0/−1)": {"r²SCAN": 1.31, "HSE06": 2.14, "DD-PBE0": 2.78, "HISS": 2.75, "HSE06, relaxed": 2.13}}, "correlation_energy_U,_the_second_electron's_level_less_the_first's_eV": {"r²SCAN": 1.6, "HSE06": 1.44, "DD-PBE0": 1.54, "HISS": 1.88, "HSE06, relaxed": 1.43}, "stablest_of_these_charges_at_the_conduction_edge,_before_any_hop": {"r²SCAN": "−1", "HSE06": "−1", "DD-PBE0": "−1", "HISS": "−1", "HSE06, relaxed": "−1"}, "those_methods_agree_on_it": true, "formation_energy_of_this_site's_bare_vacancy,_before_any_settling_elsewhere,_by_charge_eV": {"+2": {"r²SCAN": 4.13, "HSE06": 4.35, "DD-PBE0": 5.26, "HISS": 5.23, "HSE06, relaxed": 4.4}, "0": {"r²SCAN": 3.78, "HSE06": 3.56, "DD-PBE0": 3.61, "HISS": 3.9, "HSE06, relaxed": 3.56}}, "energy_of_filling_it_from_½N₂,_with_electrons_at_the_conduction_edge_eV": {"from charge 0 to −1": {"r²SCAN": 0.41, "HSE06": 0.38, "DD-PBE0": -0.09, "HISS": -0.12, "HSE06, relaxed": 0.34}, "from charge +2 to −1": {"r²SCAN": 0.06, "HSE06": -0.41, "DD-PBE0": -1.74, "HISS": -1.45, "HSE06, relaxed": -0.51}}, "notes": ["In r²SCAN the level (+1/0) is under the valence edge, so that charge's holes would rather be in the band."], "note_on_the_runs": "A run of rough relaxations has up to four, with the time of all and the steps of the longest.", "run_times": ["rough r²SCAN relaxations of a search, in our DFT code, 26 runs (171 atoms): 85 to 1,745 s each on 4 vCPUs (AMD EPYC, Intel Xeon).", "relaxations with a learned potential, and not DFT, 2 runs (171 atoms): 4 s each on one shared H100.", "r²SCAN relaxation and single point, in our DFT code, 6 runs (171 atoms): 157 to 630 s each on 8 vCPUs (AMD EPYC, Intel Xeon).", "single points in HSE06, DD-PBE0, HISS, with the search for lower states, in our DFT code, 3 runs (171 atoms): 54 to 104 s each on one H100.", "HSE06 relaxation and single point, in our DFT code, 3 runs (171 atoms): 27 to 56 s each on one H100.", "r²SCAN force constants by finite differences, in our DFT code, 3 runs (171 atoms): 303 to 883 s each on 8 vCPUs (AMD EPYC, Intel Xeon).", "the molecule N₂ in each method, with its modes, in our DFT code (2 atoms): 206 s on 8 vCPUs (AMD EPYC).", "the molecule O₂ in each method, in our DFT code (2 atoms): 88 s on one H200.", "rough r²SCAN relaxations of a search, in our DFT code (171 atoms): 49 s on 8 vCPUs (AMD EPYC).", "single points in HSE06, DD-PBE0, HISS, with the search for lower states, in our DFT code (171 atoms): 51 s on one H200.", "HSE06 relaxation and single point, in our DFT code (171 atoms): 23 s on one H200.", "single points in r²SCAN, HSE06, DD-PBE0, HISS, with the search for lower states, in our DFT code (171 atoms): 123 s on one H200.", "single points in HSE06, with the search for lower states, in our DFT code (171 atoms): 34 s on one H200."]}